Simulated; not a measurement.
{"formula": "C16H16N2", "space_group": "P2_1/c", "property": "spin–orbit splittings at the band edges", "method": {"name": "r²SCAN with spin–orbit coupling", "program": "dft", "known_error": "In our tests on 11 semiconductors with no atom heavier than tellurium, r²SCAN's split-off energies were typically 5% under the measured ones (in Carrier and Wei, arXiv:cond-mat/0403409), while its gaps are usually too narrow, and its spin splittings have had only one test against measurement (Sakano et al., arXiv:1205.3005)."}, "notes": ["The bands, and so the gap, were made self-consistent with spin–orbit coupling, with no atom moved.", "The crystal has an inversion, which with time reversal keeps every level twofold, so no band's spins are split.", "Coordinates of k are in the reciprocal axes of the conventional cell.", "The remaining notes are on the crystal's structure and ground state.", "In a crystal of molecules, the gap in r²SCAN+rVV10 was typically 35 to 45% narrower than by G₀W₀ in our tests."], "values": {"r²SCAN_gap_without_the_coupling_eV": 2.46, "r²SCAN_gap_with_the_coupling_eV": 2.46, "valence_top_at": "near k = (0.33, 0, 0.17)", "conduction_bottom_at": "zone-boundary point k = (0.5, 0, 0)", "valence_spin_splitting_meV": 0, "valence_spin_splitting_coefficient_α_eV_Å": 0, "conduction_spin_splitting_meV": 0, "conduction_spin_splitting_coefficient_α_eV_Å": 0}, "structure": {"cell": {"a": 5.913, "b": 12.992, "c": 8.467, "beta": 103.34}, "sites": [["C", "4e", 0.0541, 0.2406, 0.5005], ["C", "4e", 0.0794, 0.0812, 0.3554], ["C", "4e", 0.1561, 0.5931, 0.2254], ["C", "4e", 0.1809, 0.1565, 0.4669], ["C", "4e", 0.1793, 0.7514, 0.0782], ["C", "4e", 0.2203, 0.5082, 0.8203], ["C", "4e", 0.2675, 0.5184, 0.3458], ["C", "4e", 0.2821, 0.6784, 0.191], ["H", "4e", 0.1371, 0.2024, 0.0886], ["H", "4e", 0.166, 0.5803, 0.8673], ["H", "4e", 0.2039, 0.5184, 0.6902], ["H", "4e", 0.1876, 0.0571, 0.8506], ["H", "4e", 0.281, 0.6846, 0.5506], ["H", "4e", 0.3632, 0.1494, 0.5275], ["H", "4e", 0.4038, 0.0039, 0.3753], ["H", "4e", 0.4632, 0.6853, 0.2537], ["N", "4e", 0.4594, 0.5402, 0.4481]], "relaxed_in": "r²SCAN+rVV10", "starting_structure": "a measured one from the Crystallography Open Database"}, "ground_state": {"method": "r²SCAN+rVV10", "program": "dft", "energy_above_hull_meV_per_atom": 189, "magnetic_order": "none"}, "notes_on_the_results": {"notes": ["Without the coupling, neither edge is a threefold level that lies clear of the other bands, so no split-off energy is given.", "The remaining notes are on the crystal's structure and ground state.", "Its volume ends 9% smaller than in the measured structure from which it began. The calculation leaves out thermal and zero-point expansion."]}, "run_times": {"this_property": ["r²SCAN single point, 2 runs (68 atoms): 11 s (20 k-points) and 14 s (72 k-points) on 16 vCPUs (Intel Xeon).", "r²SCAN single point with band energies, 3 runs (68 atoms, 20 k-points): from 19 s (bands at 23 k-points) to 26 s (bands at 20 k-points) on 16 vCPUs (Intel Xeon), summing to 69 s.", "r²SCAN+SOC single point with band energies (68 atoms, 20 k-points, with a search for the band edges over many further k-points): 33 s on 16 vCPUs (Intel Xeon).", "Together these used 34 vCPU-minutes."]}}